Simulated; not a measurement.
{"formula": "CoPa6Cl15", "space_group": "Im-3m", "property": "electric field gradients and quadrupole couplings", "method": {"name": "r²SCAN+U+rVV10 (U = 2.3 eV on Co)", "program": "dft", "known_error": "In our tests on 74 crystals, none a known magnet or with a U, 83 quadrupole couplings lay typically 10% from the measured ones, but small ones can be far off, and in four salts with nearly degenerate d orbitals Fe's Mössbauer splittings were mostly 1.6 to 3 times too large."}, "notes": ["The gradients are for atoms at rest. Vzz is the tensor's principal value of largest size. A coupling is the size of eQVzz/h, for the isotope's tabulated quadrupole moment Q (Stone, IAEA, INDC(NDS)-0833, 2021). A site's number counts its element's sites in the structure's order.", "Spin–orbit coupling is left out, which can move the gradients at and beside Pa. In our tests it moved some heavy elements' by next to nothing, and Bi's in Bi₂Se₃ by over half.", "The remaining notes are on the crystal's structure and ground state.", "Few compounds of Pa have been made, so a missing competing phase is likelier than usual.", "A partly filled 5f shell has several states in r²SCAN, and a calculation can end in one that is up to 0.1 eV per atom above the lowest, with another gap and another ranking of the magnetic orders.", "r²SCAN puts the filled 5f levels of protactinium too high and the empty ones too low, so the real gap may be much wider than r²SCAN's, as it was by 1.5 to 2 eV in our tests of three dioxides.", "The ground state's two gaps alone don't show whether spin–orbit coupling has inverted the bands.", "With spin–orbit coupling a gap in r²SCAN+U+rVV10 is usually too narrow, unless the bands are inverted, so it needn't be nearer the real one than the gap without.", "r²SCAN+U+rVV10 can choose the wrong magnetic order, or give one to a crystal that really has none."], "caution": "The crystal's structure or ground state is in some doubt; see the notes after the results.", "structure": {"cell": {"a": 10.918}, "sites": [["Co", "2a", 0, 0, 0], ["Pa", "12e", 0.2455, 0, 0], ["Cl", "6b", 0, 0.5, 0.5], ["Cl", "24h", 0, 0.2514, 0.2514]], "relaxed_in": "r²SCAN+U+rVV10 (U = 2.3 eV on Co)", "starting_structure": "a calculated one from the Alexandria database"}, "values": {"sites": {"Co": {"Vzz_1e21_V_per_m2": -1.94, "asymmetry": 0.0, "isotope": "59Co", "quadrupole_coupling_size_MHz": 19.7, "highest_NQR_line_MHz": 4.21}, "Pa": {"Vzz_1e21_V_per_m2": null}, "Cl1": {"Vzz_1e21_V_per_m2": 6.46, "asymmetry": 0.01, "Vzz_axis": "along ⟨100⟩ (towards a neighbouring Pa)", "isotope": "35Cl", "quadrupole_coupling_size_MHz": 12.8, "highest_NQR_line_MHz": 6.38}, "Cl2": {"Vzz_1e21_V_per_m2": -2.76, "asymmetry": 0.03, "Vzz_axis": "along ⟨100⟩", "isotope": "35Cl", "quadrupole_coupling_size_MHz": 5.44, "highest_NQR_line_MHz": 2.72}}}, "ground_state": {"method": "r²SCAN+U+rVV10", "program": "dft", "energy_above_hull_meV_per_atom": 120, "magnetic_order": "ferrimagnetic"}, "notes_on_the_results": {"notes": ["In 10²¹ V/m², Vzz comes out as −11.4 (asymmetry 0.00) at Pa. That isn't given as a value, since the f shell may be partly filled, and this calculation can't be relied on for which of its orbitals are filled.", "By Löwdin's projections, Cl1's p orbital along the axis of Vzz holds 1.68 electrons, and the two across it 1.84 each on average; Cl2's p orbital along the axis of Vzz holds 1.81 electrons, and the two across it 1.75 each on average. These counts move charge from anions to cations, so they compare only between sites with like neighbours, and to about 0.03 electron. In our tests an imbalance of under 0.2 electron followed the gradient poorly.", "The gradients are those of the magnetic state, whose order, uneven filling of the orbitals or slight distortion can give a site a gradient or an asymmetry that the structure's symmetry forbids. Where it makes a site's atoms differ, the largest is given. Vzz runs from −11.4 to −10.6 at Pa. An NQR line leaves out the hyperfine field of that order, which would split it.", "The remaining notes are on the crystal's structure and ground state.", "The lowest calculated mixture of competing phases rests on the fitted energy of Co, with which that metal's compounds are usually off by 0.1 eV for each of its atoms, and seldom by over 0.3. Alloys and other metal-rich compounds of Co are left out in r²SCAN+U+rVV10, and one of them might lower the mixture.", "The ground state's moments on protactinium are the spins alone, without the orbital moments that spin–orbit coupling brings. The real moments on protactinium, and their order, may be quite different, or they may vanish."]}, "run_times": {"this_property": ["r²SCAN+U+rVV10 single point with electric field gradients (22 atoms, 4×4×4 k-mesh, spin-polarised): 99 s on 16 vCPUs (Intel Xeon).", "r²SCAN+U+rVV10 single point (22 atoms, 4×4×4 k-mesh, spin-polarised): 1.8 min on 16 vCPUs (Intel Xeon).", "Together these used 55 vCPU-minutes."]}}